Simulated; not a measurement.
{"formula": "MgCd3Se4", "space_group": "P-43m", "property": "point defect", "of": {"defect": "Nd on Cd's site"}, "method": {"name": "r²SCAN+rVV10 supercell at one k-point, searched from several starting structures in PBEsol, corrected for its size, and set against HSE06's band edges, with the 4f electrons of Nd held in the core, as many as Nd³⁺ has", "program": "VASP 6.6.1, with our DFT code for the band edges and the permittivity, and pydefect 0.10.1 for the correction", "known_error": "This sort of defect wasn't checked systematically, but donors' levels deeper than 0.1 eV were 0.4 eV from measured ones on average, and anion vacancies' 0.6 eV; any level at which the 4f shell of Nd gains or loses an electron is missing, and so is any charge that needs one; formation energies were 0.5 eV off for Schottky and Frenkel pairs, nearly all in halides, and a like calculation of neutral oxygen vacancies was 0.8 eV off."}, "notes": ["Charges from +1 to −1 were calculated, in a supercell of 48 atoms whose images lie 10.5 Å apart. There, at one mean-value k-point, away from Γ, VASP relaxed nine defect structures with PBEsol, and then, with r²SCAN+rVV10, the best at each charge that the defect held. A relaxation stops, often at its first step in the second functional, once it is predicted to gain under 4 meV more in the first or 8 meV in the second, and that gain is counted. One that runs out of steps may have up to 50 meV left. The size correction (after Kumagai and Oba) uses a static permittivity of 8.8.", "The 4f electrons of Nd are held in the core, so any band edge, level or trapping that they would bring is left out.", "Only the nearest neighbours are listed, so longer bonds may be left out.", "The remaining notes are on the crystal's structure and ground state.", "The gap in r²SCAN+rVV10 is typically 20 to 30% too narrow, by our tests."], "caution": "Some of these results are doubtful; see the notes after them.", "structure": {"cell": {"a": 6.057}, "sites": [["Mg", "1a", 0, 0, 0], ["Cd", "3c", 0, 0.5, 0.5], ["Se", "4e", 0.2446, 0.2446, 0.2446]], "relaxed_in": "r²SCAN+rVV10", "starting_structure": "a calculated one from the Open Quantum Materials Database"}, "values": {"host_band_gap_eV": 2.04, "stable_charges": [1, 0], "transition_levels": [{"charges": "+1/0", "above_valence_band_eV": 2.01, "below_conduction_band_eV": 0.02, "kind": "shallow donor"}], "formation_energy_with_fermi_level_at_valence_band_top_eV": {"+1": -0.3, "0": 1.71}, "formation_energy_with_fermi_level_in_mid_gap_eV": 0.72, "growth_for_these_energies": {"favours_the_defect": "most", "chemical_potentials_from_elements_at_0_K_eV": {"Nd": -3.39, "Cd": 0.0}, "in_equilibrium_with": ["the phases into which the crystal would decompose, in its place", "elemental Cd", "solid MgSe from the Materials Project", "solid Nd₂Se₃ (structure by analogy)"]}}, "ground_state": {"method": "r²SCAN+rVV10", "program": "our DFT code", "energy_above_hull_meV_per_atom": 8, "magnetic_order": "none"}, "notes_on_the_results": {"notes": ["Aligned by the mean electrostatic potential, HSE06's valence-band top lies 0.28 eV below r²SCAN+rVV10's, and its conduction-band bottom 0.21 eV above r²SCAN+rVV10's, whose gap is 1.54 eV with the supercell's settings. Unless it is said below, a deep level stays put while those edges move, so its depth changes by that edge's shift.", "The level (+1/0) is shallow: no deeper state of its electron was found by a search that began in PBEsol, and a hydrogen-like model with a calculated band mass of 0.15 free-electron masses binds it by roughly 0.025 eV.", "At a charge of +1, it has 4 Se at 2.81 Å, where Cd had 4 Se at 2.64 Å.", "These energies put the crystal 8 meV per atom above its competing phases of other formulas, which is within the functional's error, so it is taken as level with them, which narrows the chemical potentials' range or fixes them.", "With the Fermi level at the valence-band top, the formation energy is 5.12 eV at a charge of −1. By these runs that charge is never stable, and in a larger cell the defect may not keep it.", "With the Fermi level less than 0.30 eV above the valence-band top its energy is below zero, so it would form until it had pushed the Fermi level back."]}, "run_times": {"this_property": ["Our DFT code, r²SCAN single point, 2 runs (8 atoms): 5 s (54 k-points) and 8 s (256 k-points) on 4 vCPUs.", "Our DFT code, r²SCAN single point with band energies, 3 runs (8 atoms): from 3 s (54 k-points, bands at 2 k-points) to 10 s (5×5×5 k-mesh, bands at 4 k-points) on 4 vCPUs, summing to 23 s.", "Our DFT code, HSE06 single point (8 atoms, 54 k-points): 14 s on 16 vCPUs (AMD EPYC).", "Our DFT code, r²SCAN DFPT Γ-point phonons, permittivity and Born charges with their ground state (8 atoms, 5×5×5 k-mesh, further k-points of its own for the field's response): 40 s on 16 vCPUs (AMD EPYC).", "pydefect, finite-size charge corrections, 9 runs: 2 to 3 s each on 4 vCPUs (AMD EPYC), summing to 22 s.", "Its runs, timed or not, include those on the perfect crystal, and any on an element, but not those behind its hull of competing phases."]}}